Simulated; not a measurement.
{"formula": "Cu2HfTe2S", "space_group": "C2/m", "property": "doping limits", "method": {"name": "r²SCAN supercells of the charged native defects, at one k-point, corrected for their size, and set against HSE06's band edges", "program": "VASP 6.6.1, with our DFT code for the band edges and the permittivity, and pydefect 0.10.1 for the correction", "known_error": "Where two crystals' limits differed by 0.75 eV or more, the one with the lower value had reached the higher measured carrier density in 26 of 26 p-type pairs, mostly against three oxides, and 36 of 47 n-type ones, and in wide gaps the limits can be too hopeful by 0.7 eV or more."}, "notes": ["A limit is the Fermi level at which the first of these native defects costs nothing, and says nothing of whether a dopant dissolves or is shallow.", "The remaining notes are on the crystal's structure and ground state.", "r²SCAN puts Cu's and Ag's filled d levels too high, so such a compound's gap is typically 0.6 to 1.1 eV too narrow, and can close."], "values": {"host_band_gap_eV": 0.4, "p_type_limit_above_valence_band_eV": -0.59, "n_type_limit_below_conduction_band_eV": 0.15, "growth_for_these_limits": "the only one that competing phases leave"}, "structure": {"cell": {"a": 20.422, "b": 3.977, "c": 7.238, "beta": 103.85}, "sites": [["Cu", "4i", 0.0536, 0, 0.1445], ["Cu", "4i", 0.2872, 0, 0.5806], ["Hf", "4i", 0.3565, 0, 0.9692], ["Te", "4i", 0.0689, 0, 0.7899], ["Te", "4i", 0.2511, 0, 0.2164], ["S", "4i", 0.403, 0, 0.6972]], "relaxed_in": "r²SCAN", "starting_structure": "a calculated one from the Open Quantum Materials Database"}, "ground_state": {"method": "r²SCAN", "program": "our DFT code", "energy_above_hull_meV_per_atom": 53, "magnetic_order": "none"}, "notes_on_the_results": {"notes": ["The limits are from vacancies of Cu, Hf, Te and S; interstitial Cu, Hf, Te and S; the antisites S on Cu, S on Hf, Te on Cu, Te on Hf, Cu on S, Cu on Te, Hf on S, Hf on Te, Hf on Cu and Cu on Hf. Net charges are in brackets, with any spin. With its electrons paired, each is taken at its usual charges, or, if it has none, at growing charges of both signs, up to one that is too great for it, and beyond 4 only as far as its ions' full charges lead. Unpaired electrons are tried where one of those states has a level for them. A listed state needn't be the defect's stable one anywhere in the gap, and at a high charge may include carriers that the host traps beside it. The supercell has 48 atoms, and its images lie 10.8 Å apart. There, at one mean-value k-point, away from Γ, VASP relaxed 138 defect structures with PBEsol, and then, with r²SCAN, each defect's best at each charge that it held. A relaxation stops, often at its first step in the second functional, once it is predicted to gain under 4 meV more in the first or 8 meV in the second, and that gain is counted. One that runs out of steps may have up to 50 meV left. The size correction (after Kumagai and Oba) uses a static permittivity of 10 to 26 by axis, from our DFT code's perturbation theory with r²SCAN. That functional gives this crystal a direct gap of only 0.38 eV, so the permittivity is a rough one, from a coarse k-mesh that avoids the points of high symmetry.", "Aligned by the mean electrostatic potential, HSE06's valence-band top lies 0.30 eV below r²SCAN's, and its conduction-band bottom 0.04 eV above r²SCAN's, whose gap is 0.06 eV with the supercell's settings. Spin–orbit coupling is left out, and may narrow that gap by up to a few tenths of an eV. The chemical potentials are bounded by the crystal's competing phases, calculated in our DFT code with r²SCAN at 0 K. Any lower form of its own formula is ignored. These energies put the crystal 53 meV per atom above its competing phases of other formulas, so it is taken as level with them, which narrows the chemical potentials' range or fixes them. No growth is in equilibrium with so unstable a crystal. Its own atoms' chemical potentials are on average 0.05 eV higher than those that are used, and one element's may be many times that, which could shift a limit either way.", "p-type limit: −0.59 eV, counted from the valence-band top into the gap, and so inside the band. Only with the Fermi level there would interstitial Cu (+) cost nothing. This is with chemical potentials, counted from the elements at 0 K, of 0.00 eV for Cu, −2.68 eV for Hf, −0.22 eV for Te and −1.37 eV for S, in equilibrium with elemental Cu, solid Cu₇Te₄ from OQMD, solid HfS₂ from the Materials Project and solid Cu₂HfTe₃ from the Materials Project.", "In that growth, with the Fermi level at the valence-band top, the formation energies, in the order in which the donors would pin it, are 0.59 eV for interstitial Cu (+), 3.17 eV for interstitial Hf (4+), 2.62 eV for Hf on Cu (3+), 3.05 eV for interstitial Hf (3+, spin 1/2), 2.30 eV for the S vacancy (2+), 2.36 eV for Hf on Cu (2+, spin 1/2), 7.86 eV for Hf on Te (6+), 5.54 eV for Hf on Te (4+), 5.55 eV for Hf on S (4+), 7.40 eV for Hf on Te (5+, spin 1/2), 3.18 eV for the Te vacancy (2+), 5.40 eV for Hf on S (3+, spin 1/2), 5.45 eV for Te on Cu (3+), 4.28 eV for Te on Cu (2+, spin 1/2), 6.72 eV for Hf on Te (3+, spin 1/2), 2.39 eV for Cu on S (+), 2.49 eV for the S vacancy (+, spin 1/2), 5.09 eV for Hf on S (2+), 2.72 eV for Te on Cu (+), 2.75 eV for Cu on Te (+), 3.17 eV for the Te vacancy (+, spin 1/2), 6.69 eV for Hf on Te (2+, spin 1), 3.84 eV for S on Cu (+), 5.17 eV for Hf on S (+, spin 1/2) and 6.88 eV for Hf on Te (+, spin 1/2). Where a defect costs more at a greater charge, by these energies it never takes that charge with the Fermi level in the gap. Interstitial Cu (+) has 2 S at 2.34 to 2.49 Å, 1 Cu at 2.39 Å and 2 Te at 2.53 to 2.75 Å.", "n-type limit: 0.15 eV, counted from the conduction-band bottom into the gap. With the Fermi level there, the Cu vacancy (−) costs nothing. This gap is too narrow, beside the method's error, to tell whether n-type doping is hindered. This is in the same growth.", "In that growth, with the Fermi level at the conduction-band bottom, the formation energies, in the order in which the acceptors would pin it, are −0.15 eV for the Cu vacancy (−), 1.31 eV for Cu on Hf (3−), 1.02 eV for Cu on Hf (2−, spin 1/2), 1.86 eV for the Hf vacancy (3−, spin 1/2), 2.53 eV for the Hf vacancy (4−), 4.13 eV for S on Hf (4−), 3.43 eV for S on Hf (3−, spin 1/2), 2.78 eV for interstitial S (2−), 4.60 eV for Cu on Te (3−), 3.26 eV for S on Hf (2−), 3.41 eV for the S vacancy (2−), 5.16 eV for Cu on S (3−), 3.84 eV for interstitial Te (2−), 4.12 eV for Cu on S (2−, spin 1/2), 4.53 eV for the Te vacancy (2−), 9.99 eV for Hf on Te (4−), 2.68 eV for the S vacancy (−, spin 1/2), 2.88 eV for interstitial S (−, spin 1/2), 8.76 eV for Hf on Te (3−, spin 1/2), 2.97 eV for interstitial Te (−, spin 1/2), 3.34 eV for Cu on S (−, spin 1), 3.57 eV for the Te vacancy (−, spin 1/2), 3.70 eV for S on Hf (−, spin 1/2), 3.73 eV for Cu on Te (−), 7.86 eV for Hf on Te (2−, spin 1), 6.00 eV for Hf on S (−, spin 1/2) and 7.21 eV for Hf on Te (−, spin 1/2). Where a defect costs more at a greater charge, by these energies it never takes that charge with the Fermi level in the gap. Around the Cu vacancy (−), its nearest S (at first 2.31 Å away) moves by under 0.05 Å on average, its 3 nearest Te (at first 2.56 to 2.70 Å away) move about 0.05 Å inwards, and its 2 nearest Cu (at first 2.60 Å away) move about 0.05 Å outwards.", "S on Cu (3+), S on Cu (2+), S on Hf (2+), S on Hf (+), Te on Hf (2+), Te on Hf (+), Cu on S (3+), Cu on S (2+), Cu on Te (3+), Cu on Te (2+), Hf on S (6+) and Hf on S (5+) are left out, since each doesn't hold that charge here, and takes electrons from the valence band or from distant atoms. S on Hf (6−), S on Hf (5−), Te on Hf (2−), Te on Hf (−), Cu on Te (2−) and Hf on S (2−) are left out, since each doesn't hold that charge here, and gives electrons to the conduction band or to distant atoms. Whether a defect holds a charge was tested only in PBEsol or r²SCAN, so a state that is left out might be held with the Fermi level between r²SCAN's band edge and HSE06's. The p-type limit lies beyond r²SCAN's own band edge, so such a state could pin the Fermi level sooner. A hole or an electron in a wide orbital that is made of a band's own states is taken to move with that band's edge from r²SCAN to HSE06. The formation energies above include that change, which is 0.60 eV for S on Cu (+), 1.19 eV for Te on Cu (3+), 0.60 eV for Te on Cu (2+, spin 1/2), 0.09 eV for the Te vacancy (2−), 0.30 eV for S on Hf (−, spin 1/2), 0.04 eV for Cu on S (−, spin 1), 0.17 eV for Cu on S (3−), 0.09 eV for Cu on S (2−, spin 1/2), 0.17 eV for Cu on Te (3−), 0.04 eV for Hf on S (−, spin 1/2), 0.09 eV for Hf on Te (2−, spin 1), 0.17 eV for Hf on Te (4−), 0.04 eV for Hf on Te (−, spin 1/2) and 0.09 eV for Hf on Te (3−, spin 1/2)."]}, "run_times": {"this_property": ["Our DFT code, r²SCAN single point, 2 runs (12 atoms): 11 s (36 k-points) and 32 s (150 k-points) on 4 vCPUs (Intel Xeon).", "Our DFT code, r²SCAN single point with band energies, 2 runs (12 atoms, 96 k-points): 9 s (bands at 31 k-points) and 17 s (bands at 138 k-points) on 16 vCPUs (Intel Xeon).", "Our DFT code, r²SCAN single point with band energies, 4 runs (12 atoms): from 24 s (96 k-points, bands at 13 k-points) to 30 s (96 k-points, bands at 26 k-points) on 4 vCPUs (Intel Xeon), summing to 1.8 min.", "Our DFT code, HSE06 single point with band energies, 3 runs (12 atoms, 80 k-points): from 5.5 min (bands at 2 k-points) to 8.9 min (bands at 10 k-points) on 16 vCPUs (Intel Xeon), summing to 21 min.", "Our DFT code, HSE06 single point (12 atoms, 80 k-points): 3.6 min on 16 vCPUs (Intel Xeon).", "Our DFT code, r²SCAN DFPT permittivity and Born charges with their ground state (12 atoms, 36 k-points): 6.4 min on 16 vCPUs (Intel Xeon).", "Our DFT code, r²SCAN DFPT Γ-point phonons with their ground state (12 atoms, 36 k-points): 25 min on 16 vCPUs (Intel Xeon).", "pydefect, finite-size charge corrections, 197 runs: 2 to 4 s each on 4 vCPUs (AMD EPYC), summing to 9.0 min.", "Its runs, timed or not, include those on the perfect crystal, and any on an element, but not those behind its hull of competing phases."]}}